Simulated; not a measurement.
{"guest": "Ru", "face": "IrSi(011)", "about": "Ru in place of Si, from the face inwards. That bears on whether it gathers at the face of a growing film of IrSi, or is buried in it. The face was cut from the crystal with a = 5.56, b = 3.29, c = 6.27 Å, with Si outermost.", "method": "Plane-wave PAW DFT in VASP 6.6.1, with its usual datasets at 450 eV. rev-vdW-DF2 made the structures, from the proposals of the learned potential PET-MAD. RPBE, BEEF-vdW and r²SCAN+rVV10 are single points on those, with all lengths scaled to each one's own lattice. The face is an ideal one, in a small cell with no other defect, and energies are electronic unless they say otherwise. The slab is Ir32Si32, 10.3 Å thick with its lowest 20 atoms held, in a cell of 0.79 nm² by 24.1 Å. Its k-mesh is 3×3 for structures and 4×4 shifted for energies, which are extrapolated from a Gaussian smearing of 0.2 eV, and have a dipole correction. The slab's runs have no spin, and each state was tested for a magnet from one start in rev-vdW-DF2. Against rev-vdW-DF2's, lengths are +0.6% in RPBE, +0.3% in BEEF-vdW, -0.5% in r²SCAN+rVV10. The guest is counted from solid Ru, and the atom that it replaces from solid Si, which needn't be in equilibrium with this compound.", "search": "One Si atom was replaced in each of 4 of its planes. At each site, PET-MAD relaxed 32 starts up to 1.5 Å off the site, and DFT the lowest one or two that stayed within 2.4 Å of it and left the other atoms on theirs. Any structure in which whole planes of the film had slid was set aside, even if lower, since these values are for the unfaulted film. The guest may be lower between the atoms, on top of the face, or where a neighbour has filled the site, none of which is sought here, and nor is any barrier.", "known_errors": ["Our check against measurements, mostly quoted ones, had only lone atoms in pure metals, with no halogen and only two on a lattice site. It added the interstitials' zero-point energies. For the deepest H's energy against the enthalpy of solution in the bulk, in 14 cases (H), rev-vdW-DF2 was off by a mean 0.11 eV (24% of their mean size), and by 21% in the changes between them, which met our mark. The first figure is 42% in RPBE, 52% in BEEF-vdW and 23% in r²SCAN+rVV10. For the face's state against the deepest, beside the enthalpy of segregation, in 15 cases (C, S, Si and H), rev-vdW-DF2 was off by a mean 0.29 eV (23% of their mean size), and by 56% in the changes between them, which missed our mark. The first figure is 25% in RPBE, 25% in BEEF-vdW and 30% in r²SCAN+rVV10. Those on a lattice site were off by 0.70 eV (50%) and 0.75 eV (79%), against measurements that we had marked beforehand as weak.", "In random samples, the differences between a case's states and tops moved by a mean 0.01 eV (1% of their mean size) and at most 0.10 eV, in 174 cases, with two more k-points each way in rev-vdW-DF2. Lone atoms' formation energies then moved by a mean 0.01 eV (1% of their mean size) and at most 0.14 eV, in 171 cases. The Bader charges' grid wasn't tested.", "Our DFT code, a second code with its own datasets, differed on the energies between states and tops by a mean 0.02 eV (1% of their mean size) and at most 0.14 eV, in 122 cases, and in r²SCAN+rVV10 by a mean 0.02 eV (1% of their mean size) and at most 0.15 eV, in 122 cases. It didn't repeat the formation energies.", "On lattice sites, a larger slab moved those differences in rev-vdW-DF2 by a mean 0.11 eV (13% of their mean size) and at most 0.53 eV, in 18 cases, and the formation energies by a mean 0.09 eV (5% of their mean size) and at most 0.59 eV, in 20 cases.", "Between the atoms, a larger slab moved those differences in rev-vdW-DF2 by a mean 0.08 eV (4% of their mean size) and at most 0.37 eV, in 9 cases, and the formation energies by a mean 0.05 eV (4% of their mean size) and at most 0.20 eV, in 9 cases.", "With three times the starts, on the same potential, 1 of 119 states and 1 of 15 tops were new or over 0.05 eV lower."], "sites": [{"site_under_the_outermost_atoms_Å": 0.0, "the_guest_lies": "in the site", "formation_energy_eV": {"rev-vdW-DF2": 2.95, "RPBE": 2.75, "BEEF-vdW": 2.68, "r²SCAN+rVV10": 3.01, "range": "0.33 eV, 12% of their mean size", "signs": "agree"}, "energy_over_that_at_4.5_Å_eV": {"rev-vdW-DF2": -0.16, "RPBE": -0.27, "BEEF-vdW": -0.49, "r²SCAN+rVV10": -0.29, "range": "0.33 eV, 109% of their mean size", "signs": "agree"}, "in_rev-vdW-DF2": {"move_off_the_site_Å": 0.43, "height_over_the_clean_face's_outermost_atoms_Å": 0.3, "nearest_neighbours_Å": {"Si": [2.48], "Ir": [2.52, 2.54, 2.6, 2.63]}, "bader_charge_e": 0.07, "largest_move_of_a_film_atom_Å": 0.23, "it_and_its_neighbours_Å": "Ru 0.00 0.00 0.30; Si -1.12 -1.30 -1.48; Ir -2.17 0.78 -0.71; Ir 1.25 -1.81 -0.97; Ir 0.05 2.39 -0.71; Ir 2.35 0.70 -0.65"}}, {"site_under_the_outermost_atoms_Å": 1.5, "the_guest_lies": "in the site", "formation_energy_eV": {"rev-vdW-DF2": 2.76, "RPBE": 2.68, "BEEF-vdW": 2.75, "r²SCAN+rVV10": 2.94, "range": "0.26 eV, 9% of their mean size", "signs": "agree"}, "energy_over_that_at_4.5_Å_eV": {"rev-vdW-DF2": -0.35, "RPBE": -0.35, "BEEF-vdW": -0.41, "r²SCAN+rVV10": -0.35, "range": "0.06 eV, 16% of their mean size", "signs": "agree"}, "in_rev-vdW-DF2": {"move_off_the_site_Å": 0.43, "height_over_the_clean_face's_outermost_atoms_Å": -1.52, "nearest_neighbours_Å": {"Si": [2.41, 2.91], "Ir": [2.49, 2.51, 2.51, 2.57, 2.58, 2.84]}, "bader_charge_e": 0.08, "largest_move_of_a_film_atom_Å": 0.56, "it_and_its_neighbours_Å": "Ru 0.00 0.00 -1.52; Si -1.17 -1.45 0.02; Ir -0.50 -0.68 -3.86; Ir -2.19 0.72 -0.53; Ir 1.14 -1.98 -0.49; Ir 2.28 0.58 -0.47; Ir 0.03 2.45 -0.74; Ir 0.85 1.78 -3.56; Si -2.68 -0.28 -2.62"}}, {"site_under_the_outermost_atoms_Å": 2.7, "the_guest_lies": "in the site", "formation_energy_eV": {"rev-vdW-DF2": 3.44, "RPBE": 3.34, "BEEF-vdW": 3.42, "r²SCAN+rVV10": 3.66, "range": "0.32 eV, 9% of their mean size", "signs": "agree"}, "energy_over_that_at_4.5_Å_eV": {"rev-vdW-DF2": 0.33, "RPBE": 0.32, "BEEF-vdW": 0.26, "r²SCAN+rVV10": 0.36, "range": "0.10 eV, 31% of their mean size", "signs": "agree"}, "in_rev-vdW-DF2": {"move_off_the_site_Å": 0.17, "height_over_the_clean_face's_outermost_atoms_Å": -2.52, "nearest_neighbours_Å": {"Ir": [2.44, 2.52, 2.52, 2.57, 2.64, 2.66], "Si": [2.74]}, "bader_charge_e": 0.3, "largest_move_of_a_film_atom_Å": 0.44, "it_and_its_neighbours_Å": "Ru 0.00 0.00 -2.52; Ir 0.59 0.83 -0.31; Ir -1.05 2.01 -3.62; Ir 2.19 -0.57 -3.64; Ir 0.12 -2.41 -3.39; Ir -2.28 -0.54 -3.75; Ir -0.71 -1.71 -0.61; Si 1.24 1.49 -4.47"}}, {"site_under_the_outermost_atoms_Å": 4.5, "the_guest_lies": "in the site", "formation_energy_eV": {"rev-vdW-DF2": 3.11, "RPBE": 3.02, "BEEF-vdW": 3.16, "r²SCAN+rVV10": 3.3, "range": "0.28 eV, 9% of their mean size", "signs": "agree"}, "in_rev-vdW-DF2": {"move_off_the_site_Å": 0.52, "height_over_the_clean_face's_outermost_atoms_Å": -4.46, "nearest_neighbours_Å": {"Ir": [2.45, 2.46, 2.48, 2.58, 2.66, 2.74], "Si": [2.75, 2.93]}, "bader_charge_e": 0.26, "largest_move_of_a_film_atom_Å": 0.61, "it_and_its_neighbours_Å": "Ru 0.00 0.00 -4.46; Ir -0.52 -0.71 -6.75; Ir -2.14 0.57 -3.40; Ir 1.10 -1.95 -3.38; Ir -0.07 2.43 -3.60; Ir 2.32 0.58 -3.30; Ir 0.82 1.75 -6.40; Si -1.23 -1.48 -2.49; Si -2.70 -0.32 -5.54"}}], "doubts": ["Some of these results are doubtful; see the notes after them."], "notes_on_the_results": {"doubts": ["The state at 1.5 Å has a whole plane of the film shifted sideways by 0.3 Å, so its energy may depend on the slab's size.", "The state at 2.7 Å has a whole plane of the film shifted sideways by 0.3 Å, so its energy may depend on the slab's size.", "The state at 4.5 Å has a whole plane of the film shifted sideways by 0.4 Å, so its energy may depend on the slab's size."]}, "run_times": ["rev-vdW-DF2 single points on a crystal at several volumes in VASP, 3 runs (2 to 8 atoms): 370 to 931 s each on 16 vCPUs (AMD EPYC).", "RPBE single points on a crystal at several volumes in VASP, 3 runs (2 to 8 atoms): 23 to 225 s each on 16 vCPUs (AMD EPYC).", "BEEF-vdW single points on a crystal at several volumes in VASP, 3 runs (2 to 8 atoms): 384 to 875 s each on 16 vCPUs (AMD EPYC).", "r²SCAN+rVV10 single points on a crystal at several volumes in VASP, 3 runs (2 to 8 atoms): 132 to 589 s each on 16 vCPUs (AMD EPYC).", "a search with the learned potential PET-MAD, 5 runs (64 atoms): 35 to 90 s each on 16 vCPUs (AMD EPYC, Intel Xeon).", "rev-vdW-DF2 relaxation of a slab in VASP, with the learned potential PET-MAD choosing the steps, 7 runs (64 atoms): 587 to 1,583 s each on 16 vCPUs (AMD EPYC, Intel Xeon).", "rev-vdW-DF2 single point on a slab in VASP, with Bader's charges by critic2, 5 runs (64 atoms): 353 to 689 s each on 16 vCPUs (AMD EPYC, Intel Xeon).", "RPBE, BEEF-vdW and r²SCAN+rVV10 single points on a slab in VASP, 5 runs (64 atoms): 1,518 to 2,423 s each on 16 vCPUs (AMD EPYC, Intel Xeon).", "rev-vdW-DF2 test for spin in VASP, 5 runs (64 atoms): 976 to 1,619 s each on 16 vCPUs (AMD EPYC, Intel Xeon)."]}